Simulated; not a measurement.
{"formula": "Rb2PbCr2O8", "space_group": "R-3m", "property": "Seebeck coefficient against doping and temperature", "of": {"carriers": "electrons"}, "method": {"name": "Boltzmann equation at a constant relaxation time, on r²SCAN's bands with spin–orbit coupling", "program": "The DFT code and BoltzTraP2 26.3.1", "known_error": "In our only tests with gaps over 1 eV in r²SCAN, on three oxides and TiCoSb, whose gaps reach 2.2 eV, it fell short of all 14 measured coefficients, typically by a third."}, "notes": ["BoltzTraP2 interpolated the bands from 107 k-points that symmetry leaves distinct, and misses further points near the edges by about 1 meV.", "Each mass is that of one parabolic band with as many electrons and the same conductivity or Seebeck coefficient.", "While one sign of carrier conducts, the coefficient depends on how the relaxation time changes with energy, and not on its length. The second set of values has scattering in proportion to the density of states, which in doped crystals missed measurements by more, nearly always falling short, and sometimes had the wrong sign.", "The highest power factor is sought among the dopings of 10¹⁷ to 10²¹ per cm³ that give the coefficient the carriers' own sign, and leave the Fermi level within 0.5 eV of the gap.", "Doping only moves the Fermi level in the static crystal's bands, which is crude at 10²¹ per cm³. Phonon drag and polarons are left out, and whether the crystal can be so doped or so heated isn't calculated.", "The remaining notes are on the crystal's structure and ground state.", "In a chromate or an alkali metal's vanadate, the gap in r²SCAN can be too wide, as four were by 15 to 23% in our tests.", "With spin–orbit coupling a gap in r²SCAN is usually too narrow, so it needn't be nearer the real one than the gap without."], "caution": "Some of these results are doubtful; see the notes after them.", "values": {"net_doping_per_cm3": [1e+18, 1e+19, 1e+20, 1e+21], "seebeck_coefficient_microvolt_per_K": {"300 K": [-608, -410, -213, -46], "600 K": [-672, -474, -276, -94], "900 K": [-714, -516, -318, -132]}, "seebeck_coefficient_with_scattering_by_density_of_states_microvolt_per_K": {"300 K": [-593, -395, -202, -30], "600 K": [-651, -453, -254, -56], "900 K": [-681, -482, -284, -84]}, "seebeck_coefficient_by_axis_microvolt_per_K": {"a": {"300 K": [-609, -410, -213, -46], "600 K": [-672, -474, -276, -94], "900 K": [-714, -516, -318, -131]}, "c": {"300 K": [-488, -289, -81, -111], "600 K": [-585, -389, -203, -256], "900 K": [-836, -641, -466, -396]}}, "conductivity_over_relaxation_time_1e18_per_ohm_m_s": {"300 K": [0.016, 0.16, 1.6, 14], "600 K": [0.015, 0.15, 1.5, 13], "900 K": [0.013, 0.13, 1.3, 11]}, "conductivity_over_relaxation_time_by_axis_1e18_per_ohm_m_s": {"a": {"300 K": [0.024, 0.24, 2.4, 21], "600 K": [0.022, 0.22, 2.2, 19], "900 K": [0.02, 0.2, 1.9, 17]}, "c": {"300 K": [7.8e-05, 0.00075, 0.0048, 0.0066], "600 K": [2.9e-05, 0.00028, 0.0023, 0.012], "900 K": [2.5e-05, 0.00025, 0.0024, 0.027]}}, "fermi_level_above_the_conduction_band_bottom_eV": {"300 K": [-0.13, -0.07, 0.0, 0.15], "600 K": [-0.3, -0.18, -0.05, 0.14], "900 K": [-0.49, -0.31, -0.12, 0.1]}, "conductivity_mass_in_electron_masses": {"300 K": [1.7, 1.7, 1.8, 2.1], "600 K": [1.9, 1.9, 1.9, 2.2], "900 K": [2.2, 2.2, 2.2, 2.5]}, "seebeck_mass_in_electron_masses": {"300 K": [2.4, 2.4, 2.3, 1.5], "600 K": [2.0, 2.0, 1.9, 1.7], "900 K": [1.8, 1.8, 1.8, 1.7]}, "highest_power_factor_over_relaxation_time_1e10_W_per_m_K2_s": {"300 K": 7.7, "600 K": 14, "900 K": 21}, "doping_at_that_power_factor_per_cm3": {"300 K": 2e+20, "600 K": 4e+20, "900 K": 6e+20}, "seebeck_coefficient_at_that_power_factor_microvolt_per_K": {"300 K": -171, "600 K": -170, "900 K": -172}, "gap_of_these_bands_eV": 2.48}, "structure": {"cell": {"a": 5.766, "c": 21.778}, "sites": [["Rb", "6c", 0, 0, 0.1979], ["Pb", "3a", 0, 0, 0], ["Cr", "6c", 0, 0, 0.3969], ["O", "6c", 0, 0, 0.3228], ["O", "18h", 0.1566, 0.8434, 0.5786]], "relaxed_in": "r²SCAN", "starting_structure": "a calculated one from the Materials Cloud three-dimensional crystals database, as copied in the data set Massive Atomic Diversity"}, "ground_state": {"method": "r²SCAN", "program": "dft", "energy_above_hull_meV_per_atom": 0, "magnetic_order": "none"}, "notes_on_the_results": {"notes": ["The bands have a gap of 2.48 eV, against a gap of 2.66 eV without spin–orbit coupling.", "Within 0.3 eV of their bottom, the conduction bands have minima at the zone-boundary point k = (0, 0, 1.5) (one valley) and at the zone-boundary point k = (0, 0, 1.5) (one valley, 0.25 eV higher). Here k is in the reciprocal axes of the conventional cell. Valleys with a barrier of under 15 meV between them count as one.", "The values without an axis are for grains of all orientations side by side. It can conduct under 5% as well along c as it does at best, so the coefficient there is of little use."]}, "run_times": {"this_property": ["r²SCAN+SOC single point with band energies, 2 runs (13 atoms, 50 k-points): 13 s (bands at 28 k-points) and 24 s (bands at 119 k-points) on 16 vCPUs (AMD EPYC).", "BoltzTraP2, band interpolation and Boltzmann transport (13 atoms, 11 bands, 107 irreducible k-points): 5 s on 4 vCPUs (Intel Xeon).", "BoltzTraP2, band interpolation and search for valleys (13 atoms, 11 bands, 107 irreducible k-points): 2 s on 4 vCPUs (Intel Xeon).", "Together these used 10 vCPU-minutes."]}}